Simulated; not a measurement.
{"formula": "MnO", "space_group": "Fm-3m", "property": "refractive index and optical absorption", "method": {"name": "r²SCAN+U by independent particles, moved to HSE06's gap, without excitons, local fields, phonons or spin–orbit coupling", "program": "dft", "known_error": "We have no test on magnets, and in our tests on 54 other crystals with direct gaps over 1.2 eV, it missed the refractive index measured below the gap by 3% on average."}, "notes": ["In a magnet one shift for all transitions is crude, and those within an ion's own shell, which colour many such crystals, are missing. Its magnetic order, with its orbitals, has less symmetry than the given structure, and so adds to any difference between polarisations. Domains, or warmth, would average that part out.", "The onsets share the error of HSE06's gap. In our tests on eight chalcogenides of divalent manganese, HSE06 missed the measured gap by 0.3 eV on average, and was about 1 eV too narrow in the one oxide.", "The remaining notes are on the crystal's structure and ground state.", "In our tests on oxides of divalent Mn or Ni, the gap in r²SCAN with a U was mostly too narrow, by up to 1.8 eV.", "r²SCAN+U can choose the wrong magnetic order, or give one to a crystal that really has none."], "caution": "Some of these results are doubtful; see the notes after them.", "values": {"refractive_index_at_long_wavelengths": 2.08, "electronic_permittivity": 4.34, "refractive_index_at_589_nm": 2.14, "abbe_number": 26, "onset_of_direct_absorption_at_1_per_μm_eV": 3.7, "onset_above_band_gap_eV": 0.79, "onset_of_direct_absorption_at_10_per_μm_eV": 4.7, "direct_absorption_at_589_nm_per_μm": 0, "efficiency_of_an_ideal_solar_cell_0.5_μm_thick_by_direct_absorption_percent": 0.5}, "measured": ["The measured electronic permittivity is 4.87, at room temperature, by infrared reflectivity, on a single crystal (Kant et al., 2010).", "The measured refractive index is 2.17, for visible light (quoted by Fleischer et al., U.S. Geological Survey Bulletin 1627, 1984).", "An index that is measured with visible or near-infrared light lies above its long-wavelength limit, and the more so the nearer the light is to the gap.", "Measured: electronic permittivity 4.95 (NaCl type, infrared reflectivity oscillator fit).", "Measured: electronic permittivity 4.95 (experimental column of Table I).", "Measured: refractive index 2.16 (at 589 nm, 298 K).", "Measured: refractive index 2.18 (at 589 nm)."], "structure": {"cell": {"a": 4.442}, "sites": [["Mn", "4a", 0, 0, 0], ["O", "4b", 0.5, 0.5, 0.5]], "relaxed_in": "r²SCAN+U (U = 1.7 eV on Mn)", "starting_structure": "a measured one from the Crystallography Open Database"}, "ground_state": {"method": "r²SCAN+U", "program": "dft", "energy_above_hull_meV_per_atom": 0, "magnetic_order": "antiferromagnetic"}, "notes_on_the_results": {"notes": ["Every transition is moved up by 0.86 eV, which makes the least direct gap 3.56 eV, as in HSE06. The band gap in HSE06 is 2.90 eV, and without phonons nothing is absorbed between the two.", "The transition across r²SCAN+U's least direct gap is forbidden or nearly so: its Kane energy 2|p|²/m is under 0.01 eV. The first transition at that point whose mean Kane energy is 1 eV or more lies 1.43 eV higher.", "The polarisations' onsets lie close together: their spread, from where one reaches 1 per μm to where all do, is 0.01 eV.", "Up to 11 eV, the mean ε₂, smoothed, has peaks of 11 at 7.0 eV and 3.6 at 9.3 eV.", "Sunlight (AM1.5G) offers 2.4 mA/cm² above the band gap of 2.90 eV, of which a film 500 nm thick on a mirror, with no reflection at its front, absorbs 0.2. With only the radiative loss of a perfect absorber with that gap, a film's efficiency would be 0.5%. That counts only direct absorption. With so indirect a gap a real film also absorbs with a phonon's help, as silicon does, and could be far more efficient.", "The order of its spins splits polarisations that the given structure makes alike, so the spread of the onsets is unsure, and the birefringence may owe something to that order.", "The remaining notes are on the crystal's structure and ground state.", "The lowest calculated mixture of competing phases rests on the fitted energy of Mn, with which that metal's compounds are usually off by 0.1 eV for each of its atoms, and seldom by over 0.3. Alloys and other metal-rich compounds of Mn are left out in r²SCAN+U, and one of them might lower the mixture.", "In its magnetic order, a distortion strains the crystal by up to 1.4%, which is averaged out in the structure that is given."]}, "run_times": {"this_property": ["HSE06 single point with band energies (4 atoms, 196 k-points, bands at 3 k-points, spin-polarised): 47 s on 16 vCPUs (Intel Xeon).", "r²SCAN+U single point with independent-particle optics, 2 runs (4 atoms, 864 k-points, spin-polarised): 7 s (1 k-point for the optics, 17 empty bands) and 3.8 min (22 empty bands) on 4 vCPUs (Intel Xeon).", "Together these used 28 vCPU-minutes."]}}